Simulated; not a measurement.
{"formula": "BaMn2Bi2", "space_group": "I4/mmm", "property": "phonon spectrum", "method": {"name": "harmonic phonons by finite displacements in r²SCAN+rVV10", "program": "The DFT code for the forces and phonopy 4.13 for the interpolation, with our own scripts for the force constants and sums", "known_error": "In our tests of r²SCAN on magnetic insulators, mostly with a U, the highest optical frequency at Γ, without any longitudinal shift, was typically 1% from the measured one and at worst 35% (17 crystals), and the entropy, which lacks the spins' part, up to 22% too low (4)."}, "notes": ["The force constants are from frozen waves at 4 distinct wavevectors, on a superlattice that is at least 8 Å across.", "On a superlattice under 10 Å across the displacements may be off by 5% or more, since it has few of the long waves on which they rest.", "The sums over the modes are given whether or not the crystal survives to each temperature, and leave out anharmonicity, thermal expansion and the spins' part.", "An instability between the calculated wavevectors could be missed, as could a weak one to a uniform strain.", "The Debye temperature is that of a Debye spectrum with the same mean frequency, and can lie far from the usual one, which rests on the sound waves.", "The dispersion's lines are in the reciprocal axes of the conventional cell, and run from Γ up to the wave that doubles the primitive cell. A point with * is interpolated, which is least sure for the lowest branches, and can make a real mode imaginary. On a superlattice under 10 Å across, a low mode with * can be off by half or more, as one was in our test of HfVGe. Without the LO–TO splitting, its longitudinal modes may be too low at ζ = 0, and any interpolated point is less sure.", "Wavevectors q are in the reciprocal axes of the conventional cell.", "The vibrations are calculated without spin–orbit coupling, which can shift them with such heavy atoms.", "The remaining notes are on the crystal's structure and ground state.", "The ground state's two gaps alone don't show whether spin–orbit coupling has inverted the bands.", "Without spin–orbit coupling, the gap in r²SCAN+rVV10 of a compound of Pb, Bi or Po can be far wider than the real one, as it is in PbTe and Bi₂Te₃.", "With spin–orbit coupling a gap in r²SCAN+rVV10 is usually too narrow, unless the bands are inverted, so it needn't be nearer the real one than the gap without.", "r²SCAN+rVV10 can choose the wrong magnetic order, or give one to a crystal that really has none."], "caution": "Some of these results are doubtful; see the notes after them.", "values": {"has_imaginary_modes": false, "highest_frequency_cm-1": 190, "optical_frequencies_at_gamma_cm-1": [58, 58, 65, 65, 67, 99, 148, 157, 157, 164, 164, 188], "frequencies_at_zone_boundary_cm-1": {"q = (0, 0, 1)": [28, 28, 40, 40, 56, 66, 72, 72, 99, 149, 158, 158, 163, 163, 190], "q = (1/2, 0, 1/2)": [37, 47, 49, 50, 53, 54, 81, 86, 101, 153, 154, 159, 160, 177, 179], "q = (1/2, 1/2, 0)": [46, 48, 48, 56, 67, 71, 83, 92, 100, 139, 140, 163, 163, 178, 184]}, "dispersion_cm-1": {"(ζ, 0, 0)": {"ζ = 0": [0, 0, 0, 58, 58, 65, 65, 67, 99, 148, 157, 157, 164, 164, 188], "ζ = 1/4*": [27, 29, 48, 53, 55, 62, 69, 75, 100, 145, 158, 162, 162, 169, 184], "ζ = 1/2*": [36, 47, 49, 51, 54, 54, 79, 87, 101, 153, 154, 159, 160, 177, 178], "ζ = 3/4*": [29, 35, 42, 43, 67, 72, 74, 83, 90, 145, 158, 162, 163, 169, 185], "ζ = 1": [28, 28, 40, 40, 56, 66, 72, 72, 99, 149, 158, 158, 163, 163, 190]}, "(ζ, ζ, 0)": {"ζ = 0": [0, 0, 0, 58, 58, 65, 65, 67, 99, 148, 157, 157, 164, 164, 188], "ζ = 1/8*": [18, 23, 37, 54, 63, 63, 67, 69, 99, 143, 161, 161, 162, 165, 185], "ζ = 1/4*": [34, 39, 45, 52, 67, 73, 75, 75, 95, 138, 153, 166, 168, 171, 180], "ζ = 3/8*": [41, 45, 47, 56, 62, 81, 82, 87, 94, 138, 144, 165, 166, 177, 180], "ζ = 1/2": [46, 48, 48, 56, 67, 71, 83, 92, 100, 139, 140, 163, 163, 178, 184]}, "(0, 0, ζ)": {"ζ = 0": [0, 0, 0, 58, 58, 65, 65, 67, 99, 148, 157, 157, 164, 164, 188], "ζ = 1/4*": [8, 8, 18, 55, 55, 67, 67, 68, 99, 149, 157, 157, 164, 164, 188], "ζ = 1/2*": [17, 17, 35, 50, 50, 70, 70, 70, 98, 149, 158, 158, 163, 163, 189], "ζ = 3/4*": [24, 24, 43, 43, 49, 69, 71, 71, 99, 149, 158, 158, 163, 163, 190], "ζ = 1": [28, 28, 40, 40, 56, 66, 72, 72, 99, 149, 158, 158, 163, 163, 190]}}, "density_of_states": {"bin_width_cm-1": 10, "percent_of_modes": [0, 1, 2, 5, 12, 11, 9, 6, 7, 7, 0, 0, 0, 2, 7, 6, 14, 7, 4]}, "mean_frequency_cm-1": 102, "mean_frequency_by_element_cm-1": {"Ba": 65, "Mn": 147, "Bi": 77}, "debye_temperature_of_the_mean_frequency_K": 196, "widest_gap_cm-1": 36, "branch_groups": [{"branches": 9, "range_cm-1": [0, 102], "kinetic_energy_percent": {"Bi": 57, "Ba": 33}}, {"branches": 6, "range_cm-1": [138, 190], "kinetic_energy_percent": {"Mn": 86, "Bi": 14}}], "zero_point_energy_meV_per_atom": 19.0, "vibrational_free_energy_meV_per_atom": {"50 K": 17, "100 K": 9, "200 K": -22, "298 K": -65, "600 K": -241, "1000 K": -535}, "vibrational_entropy_J_per_K_mol_atoms": {"50 K": 9.8, "100 K": 21.7, "200 K": 37.1, "298 K": 46.7, "600 K": 63.9, "1000 K": 76.6}, "isochoric_heat_capacity_J_per_K_mol_atoms": {"50 K": 13.5, "100 K": 20.4, "200 K": 23.6, "298 K": 24.3, "600 K": 24.8, "1000 K": 24.9}, "isochoric_specific_heat_at_298_K_J_per_g_K": 0.183, "mean_on_site_force_constant_N_per_m": {"Ba": 37, "Mn": 75, "Bi": 94}, "rms_displacement_along_one_axis_at_298_K_Å": {"Ba": 0.135, "Mn": 0.122, "Bi": 0.114}, "rms_displacement_along_one_axis_at_0_K_Å": {"Ba": 0.046, "Mn": 0.051, "Bi": 0.037}, "rms_displacement_by_axis_at_298_K_Å": {"Ba": {"c": 0.159, "perpendicular to c": 0.121}, "Mn": {"c": 0.127, "perpendicular to c": 0.119}, "Bi": {"c": 0.112, "perpendicular to c": 0.115}}}, "measured": ["Measured: Debye temperature 165 K (ThCr2Si2-type tetragonal, single crystal, calorimetric, relaxation calorimetry)."], "structure": {"cell": {"a": 4.479, "c": 14.611}, "sites": [["Ba", "2a", 0, 0, 0], ["Mn", "4d", 0, 0.5, 0.25], ["Bi", "4e", 0, 0, 0.3679]], "relaxed_in": "r²SCAN+rVV10", "starting_structure": "a calculated one from the Materials Project"}, "ground_state": {"method": "r²SCAN+rVV10", "program": "dft", "energy_above_hull_meV_per_atom": 0, "magnetic_order": "antiferromagnetic"}, "notes_on_the_results": {"notes": ["No Born charges could be had, so the LO–TO splitting is left out near Γ, and the top of each band of modes may be too low. So may the highest frequency, and any gap between the bands may be too wide or not be real.", "The zone's boundary is listed only where a wave doubles the cell. The softest mode there has 77% of its kinetic energy on Bi and 23% on Mn, and moves the atoms mostly perpendicular to c.", "The forces are those of its calculated antiferromagnetic order at 0 K."]}, "run_times": {"this_property": ["r²SCAN+rVV10 single point (5 atoms, 512 k-points, spin-polarised): 38 s on 4 vCPUs (AMD EPYC).", "r²SCAN+rVV10 single point, 17 runs (spin-polarised): from 28 s (5 atoms, 512 k-points) to 68 s (10 atoms, 256 k-points) on 16 vCPUs (AMD EPYC), summing to 14 min.", "PBEsol+U single point, 6 runs (5 atoms, spin-polarised): from 6 s (32 k-points, light settings) to 18 s (256 k-points) on 4 vCPUs (AMD EPYC), summing to 65 s.", "PBEsol+U search for the lowest filling of the orbitals, 2 runs (5 atoms, 25 k-points, spin-polarised, light settings): 4 to 5 s each on 4 vCPUs (AMD EPYC).", "PBEsol+U relaxation (5 atoms, 147 k-points, spin-polarised, 5 steps): 20 s on 4 vCPUs (AMD EPYC).", "PBEsol+U single point with band energies, 2 runs (5 atoms, 243 k-points, spin-polarised): 15 s (bands at 6 k-points) and 35 s (bands at 88 k-points) on 4 vCPUs (AMD EPYC).", "phonopy, phonon spectrum and thermal properties from given force constants (5 atoms): 1 s on 4 vCPUs (AMD EPYC).", "phonopy, phonon density of states from given force constants (5 atoms): 1 s on 4 vCPUs (AMD EPYC).", "phonopy, phonon dispersion from given force constants (5 atoms): 1 s on 4 vCPUs (AMD EPYC).", "Together these used 3.8 vCPU-hours."]}}